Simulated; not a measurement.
{"conductor": "CoSi2 (fluorite)", "boundary": "Σ21 (111) twist boundary", "disorientation_deg": 21.8, "series": ["The resistance of grain boundaries in CoSi2 (fluorite): twist on (111)", "The resistance of the Σ21 (111) twist boundary in cubic conductors"], "method": "Landauer transmission at zero bias between two semi-infinite perfect crystals, from plane-wave PAW DFT in our DFT code, in r²SCAN, PBEsol and LAK (the meta-GGA of Lebeda, Aschebrock and Kümmel), all on one structure. The junction's potential comes from a slab of 350 atoms, with about 15 Å or more of each crystal, k-points that span 57 Å or more, Fermi–Dirac occupations at 300 K and no search for lower electronic states. Each crystal's potential comes from a bulk run of its own. The plane waves fade out smoothly around 510 eV in r²SCAN, 390 eV in PBEsol and 570 eV in LAK. The conductance per area, G, is averaged over the electrons' energies at 300 K, with the atoms at rest, and is summed over 293 inequivalent k-points in r²SCAN, which the program refined. With G₁ and G₂ the perfect crystals' ballistic conductances, the specific resistance is 1/G − (1/G₁ + 1/G₂)/2, a formula that takes the arriving electrons' directions to be randomised. 1 fΩ m² is 10⁻¹⁵ Ω m². In r²SCAN, PBEsol and LAK we left out the program's second self-consistent run, at 300 K and on refined k-points.", "structure_found_by": "The clean boundary is flat, ordered and at 0 K. 1,685 trials on interatomic potentials, ranked by the learned potential PET-MAD, proposed its forms, at the crystal's own composition. r²SCAN relaxed the best in a periodic bicrystal, whose boundaries are about 14 Å apart, and this is the lowest that ended soundly, or the simplest that ties with it. It was then set between two perfect crystals at r²SCAN's lattice, which were held at the offset of that bicrystal's grains, and r²SCAN relaxed the 20 Å between them again, in a slab with about 7 Å or more of each.", "tests": "On 15 ordered grain boundaries in 11 conductors, 25 Å of each crystal in the slab changed the resistance by at most 0.5%. Relaxing a region about 10 Å thicker around each of those boundaries changed its resistance by at most 2%. As a second code, SIESTA with TBtrans repeated 200 of our smaller ordered boundaries in PBEsol, on the same structures and by the same formula. Of those, 95 had a guest, and 183 were drawn at random. It gave no result on 2 more. Our DFT code's whole resistance differed from SIESTA's by a median 1.3%, and by at most 20%.", "lab_check": "We found no usable measurement of the resistance of a boundary or fault in such a compound. On elemental metals' clean boundaries this method missed its lab check, as in earlier studies, since real polycrystals resisted up to several times as much.", "results": {"r²SCAN": {"specific_resistance_fOhm_m2": 1.87, "conductance_per_fOhm_m2": 0.325, "perfect_crystal's_ballistic_conductance_per_fOhm_m2": 0.825, "percent_of_channels_reflected": 60.6, "percent_that_must_reflect_for_want_of_a_channel_at_the_same_wavevector_of_this_cell": 3.0, "program's_estimate_of_the_k_sum's_error_in_the_conductance_percent": 0.7}, "PBEsol": {"specific_resistance_fOhm_m2": 1.77, "conductance_per_fOhm_m2": 0.3371, "perfect_crystal's_ballistic_conductance_per_fOhm_m2": 0.834, "percent_of_channels_reflected": 59.6, "percent_that_must_reflect_for_want_of_a_channel_at_the_same_wavevector_of_this_cell": 3.0, "program's_estimate_of_the_k_sum's_error_in_the_conductance_percent": 0.5}, "LAK": {"specific_resistance_fOhm_m2": 1.96, "conductance_per_fOhm_m2": 0.3139, "perfect_crystal's_ballistic_conductance_per_fOhm_m2": 0.819, "percent_of_channels_reflected": 61.7, "percent_that_must_reflect_for_want_of_a_channel_at_the_same_wavevector_of_this_cell": 3.5, "program's_estimate_of_the_k_sum's_error_in_the_conductance_percent": 0.5}}, "range_across_methods_as_percent_of_their_mean": 10.6, "resistivity_that_one_such_boundary_across_a_line_every_10_nm_would_add_uOhm_cm": {"r²SCAN": 18.7, "PBEsol": 17.7, "LAK": 19.6}, "copper_calculated_likewise": {"boundary": "Σ5 (210)[001] symmetric tilt boundary", "specific_resistance_fOhm_m2": {"r²SCAN": 0.142, "PBEsol": 0.14, "LAK": 0.146}, "this_boundary's_over_that": {"r²SCAN": 13, "PBEsol": 13, "LAK": 13}}, "the_boundary": {"about": "In r²SCAN, for the clean boundary in the periodic bicrystal. A bond joins unlike atoms within 2.88 Å. An atom is disturbed if its neighbours lie, as a root mean square, over a tenth of the shortest bond from their places in either grain.", "lattice_constants_A": [5.316, 5.316, 5.316], "energy_J_m2": 1.088, "excess_volume_A3_per_A2": -0.05, "repeat's_area_A2": 85.6, "the_boundary's_plane_is": "no mirror or glide plane", "disturbed_atoms_per_nm2": 49.0, "net_bonds_missing_per_nm2": 2.3, "shortest_distances_A": {"bicrystal": {"Co–Co": 2.67, "Co–Si": 2.17, "Si–Si": 2.27}, "bulk": {"Co–Co": 3.76, "Co–Si": 2.3, "Si–Si": 2.66}}}, "its_electrons": {"method": "r²SCAN", "percent_reflected_at_0.15_eV_below_the_Fermi_level_at_it_and_0.15_eV_above": [60, 61, 61], "least_and_most_Bader_charge_e": {"between_the_crystals": {"Si": [0.3, 0.82], "Co": [-1.3, -0.84]}, "in_the_lower_crystal": {"Si": 0.57, "Co": -1.16}}}, "structure": {"repeat_in_the_plane_A": [[8.6122, 4.9722, 0.0], [-8.6122, 4.9722, 0.0]], "lower_crystal": {"fills_the_heights_below_A": 4.572, "vectors_A": [[1.2303, -3.5516, 0.0], [3.6909, -0.7103, 0.0], [1.6404, -1.4206, 3.0689]], "atoms_A": [["Co", 5.126, 6.748, -0.031], ["Si", 5.126, 6.748, 2.27], ["Si", 5.126, 6.748, 6.874]]}, "atoms_between_A": [["Si", 6.758, 5.326, 5.346], ["Si", -6.765, 4.626, 5.343], ["Si", -3.074, 3.912, 5.345], ["Si", 0.61, 3.194, 5.347], ["Si", 4.298, 2.495, 5.344], ["Si", -0.617, 6.757, 5.341], ["Si", 3.067, 6.048, 5.343], ["Co", -0.203, 8.888, 6.099], ["Co", -5.122, 3.206, 6.102], ["Co", -1.444, 2.477, 6.109], ["Co", 2.252, 1.78, 6.121], ["Co", -2.666, 6.047, 6.098], ["Co", 1.018, 5.331, 6.098], ["Co", 4.698, 4.632, 6.11], ["Si", 5.118, 6.757, 6.906], ["Si", 0.202, 1.07, 6.897], ["Si", -4.714, 5.336, 6.884], ["Si", -1.032, 4.612, 6.865], ["Si", 2.653, 3.913, 6.895], ["Si", -2.264, 8.186, 6.853], ["Si", 1.438, 7.466, 6.864], ["Si", -5.119, 3.216, 8.394], ["Si", -2.666, 6.059, 8.385], ["Si", -0.193, 8.898, 8.39], ["Si", 1.012, 5.33, 8.386], ["Si", 4.676, 4.647, 8.406], ["Si", -1.453, 2.473, 8.404], ["Si", 2.257, 1.779, 8.42], ["Co", -2.269, 8.221, 9.141], ["Co", 1.46, 7.459, 9.167], ["Co", -1.039, 4.599, 9.165], ["Co", -4.686, 5.332, 9.199], ["Co", 2.621, 3.926, 9.217], ["Co", 0.199, 1.068, 9.223], ["Co", 5.098, 6.768, 9.243], ["Si", -0.627, 6.766, 9.798], ["Si", 4.294, 2.512, 9.908], ["Si", -6.736, 4.622, 9.938], ["Si", 6.755, 5.36, 9.981], ["Si", 0.591, 3.19, 9.994], ["Si", -3.068, 3.92, 10.006], ["Si", 3.053, 6.031, 10.014], ["Si", -2.303, 8.265, 11.398], ["Si", -1.06, 4.631, 11.408], ["Si", 1.472, 7.462, 11.433], ["Si", -4.642, 5.34, 11.479], ["Si", 5.095, 6.772, 11.486], ["Si", 0.239, 1.062, 11.486], ["Si", 2.587, 3.921, 11.495], ["Co", -0.647, 6.822, 11.993], ["Co", 4.263, 2.535, 12.203], ["Co", -6.66, 4.591, 12.252], ["Co", 6.671, 5.366, 12.389], ["Co", 0.576, 3.143, 12.424], ["Co", 2.969, 6.038, 12.463], ["Co", -2.943, 3.981, 12.496], ["Si", -0.15, 8.9, 12.682], ["Si", 0.806, 5.32, 12.777], ["Si", -2.638, 6.29, 12.868], ["Si", 4.612, 4.616, 12.9], ["Si", -4.995, 3.177, 12.9], ["Si", -1.414, 2.424, 12.94], ["Si", 2.324, 1.714, 12.982], ["Si", 4.172, 2.78, 14.524], ["Si", 5.43, 6.37, 14.556], ["Si", 0.513, 2.249, 14.602], ["Si", -2.047, 4.869, 14.6], ["Si", -5.932, 4.379, 14.643], ["Si", 1.807, 5.906, 14.736], ["Si", -0.796, 8.499, 14.822], ["Co", -3.77, 3.499, 14.996], ["Co", 0.107, 4.382, 15.033], ["Co", 3.809, 5.01, 15.074], ["Co", -1.16, 0.832, 15.098], ["Co", -2.436, 7.018, 15.247], ["Co", 2.488, 1.508, 15.303], ["Co", 1.237, 7.9, 15.555], ["Si", 2.131, 3.656, 16.005], ["Si", 5.785, 4.256, 16.008], ["Si", -1.594, 2.903, 16.013], ["Si", -4.099, 5.649, 16.018], ["Si", -0.381, 6.384, 16.074], ["Si", 3.345, 7.168, 16.101], ["Si", -7.802, 5.09, 16.108], ["Si", 0.066, 4.309, 17.493], ["Si", -3.655, 3.584, 17.501], ["Si", 3.759, 5.024, 17.512], ["Si", -1.204, 0.769, 17.521], ["Si", -2.429, 7.111, 17.569], ["Si", 2.491, 1.477, 17.604], ["Si", 1.271, 7.864, 17.74], ["Co", -1.595, 2.908, 18.255], ["Co", 5.793, 4.302, 18.273], ["Co", 2.106, 3.633, 18.282], ["Co", -4.072, 5.693, 18.299], ["Co", -0.376, 6.402, 18.341], ["Co", 3.357, 7.14, 18.343], ["Co", -7.784, 5.045, 18.365], ["Si", 4.147, 2.878, 19.087], ["Si", 0.452, 2.217, 19.109], ["Si", 5.402, 6.435, 19.111], ["Si", -0.797, 8.558, 19.128], ["Si", -5.709, 4.31, 19.133], ["Si", 1.694, 5.728, 19.133], ["Si", -2.025, 5.008, 19.122], ["Si", -1.6, 2.895, 20.596], ["Si", 2.094, 3.61, 20.609], ["Si", 5.784, 4.31, 20.604], ["Si", -4.067, 5.726, 20.619], ["Si", -7.762, 5.032, 20.653], ["Si", -0.375, 6.435, 20.644], ["Si", 3.333, 7.15, 20.643], ["Co", 4.142, 2.89, 21.387], ["Co", 0.449, 2.201, 21.404], ["Co", -0.788, 8.569, 21.418], ["Co", 5.388, 6.439, 21.405], ["Co", -5.708, 4.312, 21.42], ["Co", 1.683, 5.736, 21.421], ["Co", -2.02, 5.016, 21.413], ["Si", 3.738, 5.022, 22.165], ["Si", -1.182, 0.763, 22.169], ["Si", 2.498, 1.478, 22.167], ["Si", -2.427, 7.151, 22.17], ["Si", 1.265, 7.865, 22.177], ["Si", -3.655, 3.596, 22.17], ["Si", 0.037, 4.321, 22.173], ["Si", -0.787, 8.58, 23.715], ["Si", -5.706, 4.319, 23.716], ["Si", -2.016, 5.026, 23.713], ["Si", 1.678, 5.738, 23.717], ["Si", 5.37, 6.448, 23.708], ["Si", 0.446, 2.191, 23.708], ["Si", 4.137, 2.897, 23.697], ["Co", 1.265, 7.87, 24.479], ["Co", -3.656, 3.606, 24.475], ["Co", 0.035, 4.32, 24.476], ["Co", 3.729, 5.027, 24.47], ["Co", -1.193, 0.769, 24.474], ["Co", 2.497, 1.48, 24.472], ["Co", -2.429, 7.159, 24.474]], "upper_crystal": {"fills_the_heights_above_A": 24.858, "vectors_A": [[2.4606, -2.8413, 0.0], [3.6909, 0.7103, 0.0], [2.0505, -0.7103, 3.0689]], "atoms_A": [["Co", 7.827, 3.609, 21.406], ["Si", 7.827, 3.609, 23.707], ["Si", 7.827, 3.609, 28.311]]}}, "run_times": ["r²SCAN relaxation between two leads, in our DFT code (238 atoms): 500 s on 32 vCPUs (Intel Xeon).", "r²SCAN transmission in our DFT code (350 atoms): 370 s on one H100.", "PBEsol transmission in our DFT code (350 atoms): 240 s on one H100.", "LAK transmission in our DFT code (350 atoms): 380 s on one H100."]}